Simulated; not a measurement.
{"material": "amorphous Y₈₁Ti₁₉ oxide", "family": "amorphous high-κ oxides", "design": {"base": "Y", "second": "Ti", "second_percent": 19, "third": null, "third_percent": 0, "fourth": null, "fourth_percent": 0, "nitrogen": 0}, "nominal_atomic_percent": {"O": 61.46, "Ti": 7.32, "Y": 31.21}, "method": "The learned potential PET-MAD-S 1.6 cooled 6 melts of about 102 atoms (starting temperature 3300 to 4000 K) at 74 to 720 K/ps, with its pressure corrected to DFT's, to 45% of their starting temperature, and then to 300 K in a few ps. r²SCAN+rVV10 then relaxed each glass's atoms and volume at 0 K. Springs kept the hot anions from pairing. So fast a quench leaves more disorder than a real glass has, and the composition may really crystallise or unmix. VASP then calculated the cells in r²SCAN+rVV10 at one k-point, without spin. A cell counts as relaxed if no force is over 0.15 eV/Å. A learned potential proposes how the ions follow a strain or a field, and directions in which it slides are pinned. That can leave one cell's modulus a fifth too high. The moduli are Voigt's averages, an upper bound. Neighbours are counted within 1.32 times the cation's usual distance to its three nearest anions, and their means are over the cations. The mean bond length averages each kind of bond's median. The formation energy is from the elements' crystals and molecules, whose runs had their own cutoff and k-meshes, with no correction. The electrons' responses are plain r²SCAN's. The spectrum is of independent electrons on a finer mesh, with the empty bands raised by HSE06's shift. Tauc's line is fitted where α is 30,000 to 200,000 per cm, and no gap is given where it ends well below the cells' lowest transitions. The index is at 633 nm, from ε∞ in a finite field, with that spectrum's dispersion.", "check_against_measurements": {"summary": "Against measurements on dense films and bulk glasses of oxides and oxynitrides, this method's mean error, and its root-mean-square error in a change, were: density 1% low and 5% (45 cases); Young's modulus 18% low and 21% (29 cases); index 1% high and 3% (34 cases); dielectric constant κ 3% low and 37% (76 cases); Tauc gap 13% low and 23% (31 cases, and 1 with no value). Over amorphous materials of all sorts, they were 1% high and 2% for 50 bond lengths, and 1% high and 13% for 53 coordination numbers. No formation energy or thermal conductivity was compared.", "properties": {"density": {"bar": "met", "least_change_taken_as_resolved": "12%"}, "Young's modulus": {"bar": "missed, with an error in a change of 21% (23% among films), against a bar of 11% and 64% for predicting no change", "least_change_taken_as_resolved": "26%"}, "refractive index": {"bar": "missed, with an error in a change of 4.1% among films, against a bar of 3.5% and 19% for predicting no change", "least_change_taken_as_resolved": "7%"}, "dielectric constant κ": {"bar": "missed, with an error in a change of 37% (45% among films), against a bar of 15% and 90% for predicting no change", "least_change_taken_as_resolved": "57%"}, "Tauc gap": {"bar": "missed, with an error in a change of 23%, against a bar of 9% and 39% for predicting no change", "least_change_taken_as_resolved": "26%"}, "mean bond length": {"bar": "missed, with an error in a change of 2.7% among films, against a bar of 2% and 22% for predicting no change", "least_change_taken_as_resolved": "4%"}, "mean coordination number": {"bar": "missed, with an error in a change of 13% (15% among films), against a bar of 10% and 69% for predicting no change", "least_change_taken_as_resolved": "17%"}}}, "density_g_per_cm3": {"mean": 4.999, "standard_error": 0.035, "cells": 6}, "youngs_modulus_gpa": {"mean": 112.481, "standard_error": 3.776, "cells": 6}, "refractive_index": {"mean": 2.047, "standard_error": 0.009, "cells": 4}, "static_dielectric_constant": {"mean": 20.091, "standard_error": 0.837, "cells": 4}, "tauc_gap_ev": {"mean": 4.755, "standard_error": 0.06, "cells": 4}, "mean_coordination": {"mean": 6.19, "standard_error": 0.059, "cells": 6}, "mean_bond_length_angstrom": {"mean": 2.236, "standard_error": 0.003, "cells": 6}, "formation_energy_ev_per_atom": {"mean": -3.757, "standard_error": 0.007, "cells": 6}, "reuss_lower_bound_on_youngs_modulus_gpa": 102.656, "neighbours": {"O": {"Ti": {"number": 0.614, "median_distance_angstrom": 1.903}, "Y": {"number": 3.267, "median_distance_angstrom": 2.299}}, "Ti": {"O": {"number": 5.156, "median_distance_angstrom": 1.903}}, "Y": {"O": {"number": 6.432, "median_distance_angstrom": 2.299}}}, "spectrum": {"note": "Near and below the gap it includes the defect states that so fast a quench leaves.", "photon_energy_ev": [3.8, 4.3, 4.8, 5.3, 5.8, 6.3, 6.8, 7.3, 7.8], "epsilon_2": [0.0, 0.0, 0.019, 0.479, 1.525, 2.182, 2.679, 3.451, 4.275]}, "notes_on_the_results": {"remarks": ["1 of the 6 melts showed Bragg peaks at first, and ended amorphous only when cooled again, faster.", "HSE06's highest filled and lowest empty levels at Γ, which may be a defect's, lie 4.75, 4.67, 4.88, 4.75 eV apart in the cells. It puts the six levels on each side of the gap 1.22 eV further apart, on average, than r²SCAN does.", "Tauc's line is fitted to the cells' mean r²SCAN spectrum of independent electrons, raised by that much, where α is 30,000 to 200,000 cm⁻¹. α first reaches 10,000 cm⁻¹ at 5.00 eV and 100,000 cm⁻¹ at 5.50 eV.", "The cells' own indices are 2.021, 2.063, 2.048, 2.055, and those cells' mean density is 4.977 g/cm³."]}, "run_times": ["melt and quench on the learned potential PET-MAD-S 1.6 (with VASP's single points, to correct its pressure), 6 runs (101 to 104 atoms): 14,227 to 20,185 s each on 4 vCPUs (AMD EPYC).", "r²SCAN+rVV10 relaxation in VASP, 6 runs (101 to 104 atoms): 494 to 4,185 s each on 16 vCPUs (AMD EPYC).", "r²SCAN response to a field in VASP, 4 runs (101 to 104 atoms): 2,482 to 4,193 s each on 16 vCPUs (AMD EPYC).", "r²SCAN+rVV10 force constants in VASP, 4 runs (101 to 104 atoms): 938 to 2,066 s each on 16 vCPUs (AMD EPYC).", "r²SCAN+rVV10 elastic constants in VASP, 6 runs (101 to 104 atoms): 963 to 2,572 s each on 16 vCPUs (AMD EPYC, Intel Xeon).", "HSE06 levels in VASP, 4 runs (101 to 104 atoms): 400 to 626 s each on 16 vCPUs (AMD EPYC).", "r²SCAN optical spectrum in VASP, 4 runs (101 to 104 atoms): 974 to 1,902 s each on 16 vCPUs (AMD EPYC)."]}